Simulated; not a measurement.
{"film": "amorphous Ga₂O₃", "defect": "one added H", "method": "Plane-wave PAW DFT in VASP 6.6.1, with the potentials In_d, Ga_d_GW, Zn, O and H, at 450 eV, in a periodic amorphous cell of about 72 metal atoms, made self-consistent at the one k-point (¼, ¼, ¼). Each run begins with a rough one in PBEsol, which in a charged cell gives a BRMIX warning, as it starts from neutral atoms. Every run is a single point at a structure that r²SCAN relaxed in our DFT code, in a cell that a learned potential had quenched. A defect's structure is a minimum from a search about one site. It needn't be the lowest there, nor its charge the stable one. The cell has one defect for about 100 O, and a uniform background cancels any charge. Its O are matched to the perfect film's by the least movement, which also names any vacant site, and a distance from the defect is from the nearest of that site and its H. r²SCAN and LAK are meta-GGAs, and HSE06 is a screened hybrid. A quadrupole coupling, as NMR sees it, is C_Q = eQV_zz/h, where V_zz is the largest principal value in size of the electric field gradient at the nucleus, with the atoms at rest and no spin. η is that tensor's asymmetry, from 0 to 1, and near 1 the sign of C_Q means little. Q is 2.85783 for ²H, −25.58 for ¹⁷O, 772 for ¹¹⁵In, 107 for ⁷¹Ga and 122 for ⁶⁷Zn, in mb (Pyykkö, Mol. Phys. 116, 1328, 2018), the last good to 8%. The cores are frozen, so their polarisation is left out. The atoms described are any H, any hydroxyl's O, the nearest metal to any H on metal and, where electrons are trapped, the nearby metal or pair of metals whose spheres gain most s electrons in r²SCAN. Beside an H, those must also match the metals that hold the electrons in our DFT code. If that leaves no O or no metal, the most changed one is added, which is that within 4 Å whose 1s level the defect moves most, up or down. In, Ga and Zn count as bonded to O within 2.65, 2.35 and 2.5 Å, and to H within 2.45, 2.2 and 2.25, and H to O within 1.3.", "film's_making": "The film is modelled by 8 cubic, periodic and stoichiometric cells of 180 atoms, with no surface and no hydrogen of their own. A learned potential cooled each from a melt, at 10 K/ps from 1,900 to 700 K, at no pressure. r²SCAN relaxed the cells to zero pressure, though a cube keeps a shear stress of about 1 GPa, and aged them: it put a vacancy (neutral, and +2) or a proton at each O, or a hydride beside each metal atom, relaxed, undid that and relaxed again, and kept any form that was over 0.04 eV lower with no O–O or metal–metal bond. A wider search can still find lower ones. A sputtered or ALD film isn't made so, and its structure may differ.", "known_errors": "Against PySCF's r²SCAN with all electrons in 11 small molecules, the gradients at In, Ga and Zn were on average 10 to 12% too small with the usual potentials, and 2 to 4% with semicore ones, which free the next s and p shells. With either they were about 4% too small at O, and 3% too large at H. In four cells of amorphous InGaZnO₄, semicore potentials raised In's by 10%, Ga's by 9% and Zn's by 4%. No value here is corrected for that. In five defects' cells with the usual potentials, a cutoff of 600 eV or four k-points moved an element's in r²SCAN by under 1% on average. No larger cell was tried, and no second code has repeated a film.", "lab_check": "Against seven measured couplings of Zn, Ga and O in crystalline oxides and hydroxides, r²SCAN's median miss was 20%, which misses our bar of 15%, LAK's 20% and HSE06's 18%. r²SCAN's were 20 to 26% too small at three Ga, 43% at the one Zn, and up to 17% too large at three O. With semicore potentials, which we tried afterwards, its median miss was 18%. We found none at In or H, or in a film.", "series": "Quadrupole couplings: added H atoms in amorphous Ga₂O₃", "cell": {"name": "cell 6, site 112", "atoms_with_no_defect": "Ga72 O108", "side_Å": 12.91, "film's_density_g/cm³": 5.26}, "charge": "−1", "hydrogen_is": "a hydroxyl", "atoms_within_4_Å_of_the_defect_or_described_below,_by_their_numbers_in_this_cell,_xyz_in_Å": "H 180: 0.00 0.00 0.00; O 113: 0.84 0.37 -0.29; O 85: -1.29 0.31 -1.60; Ga 8: 1.96 0.80 1.13; Ga 44: 0.62 0.70 -2.23; Ga 2: -2.11 1.75 -0.86; O 93: -1.05 2.67 0.32; O 112: -1.26 -2.58 0.88; O 79: 2.28 -0.96 1.76; O 128: 1.01 1.47 2.48; O 105: 1.46 -2.76 -0.39; O 150: -1.98 1.00 2.26; O 81: 1.26 -0.98 -2.77; Ga 6: 0.58 -2.55 -2.02; Ga 40: -0.70 2.32 2.41; O 129: -1.27 -2.47 -2.00; O 178: -0.55 -1.21 3.18; Ga 24: -2.10 -0.96 -2.62; Ga 47: 2.96 -1.94 0.33; O 171: 2.53 1.14 -2.33; O 167: 3.08 2.02 0.41; Ga 4: -2.21 -1.79 2.39; Ga 20: 1.15 -1.86 3.02; Ga 16: 0.26 -3.74 0.74; O 97: 0.01 2.07 -3.24; Ga 33: -4.27 -1.85 0.96", "about_this_form": ["A wider search in r²SCAN has since found a lower form at this site and charge.", "Its H is bonded as at charge +1, and metals nearby trap the two further electrons. Except in Ga-rich films with no In, such forms nearly always lie over their site's form at +1 in HSE06, even with the Fermi level at the conduction edge.", "The film doesn't go back once this defect is undone, so its changes include a lasting rearrangement."], "nuclei": [{"nucleus": "²H of atom 180", "is": "a hydroxyl's H", "neighbours_(and_how_many_O_each_metal_has)": "nearest O at 0.968 and 2.08 Å; its O has Ga at 1.86 Å (4 O), Ga at 1.97 Å (5 O)", "C_Q_MHz": {"r²SCAN": 0.286, "LAK": 0.286, "HSE06": 0.288}, "η": {"r²SCAN": 0.08, "LAK": 0.08, "HSE06": 0.07}}, {"nucleus": "¹⁷O of atom 113", "is": "a hydroxyl's O", "neighbours_(and_how_many_O_each_metal_has)": "Ga at 1.86 Å (4 O), Ga at 1.97 Å (5 O); H at 0.968 Å", "from_the_defect_Å": 0.97, "in_the_perfect_film": "Ga at 1.81 Å (4 O), Ga at 1.89 Å (5 O), Ga at 2.19 Å (5 O)", "moved_from_there_Å": 0.6, "in_the_perfect_film_in_r²SCAN": {"C_Q_MHz": 5.63, "η": 0.47}, "C_Q_MHz": {"r²SCAN": 7.33, "LAK": 7.1, "HSE06": 7.46}, "η": {"r²SCAN": 0.76, "LAK": 0.88, "HSE06": 0.73}}, {"nucleus": "⁷¹Ga of atom 33", "is": "a metal with a share of the trapped electrons", "neighbours": "O at 1.89, 1.92 and 1.98 Å; nearest metal Ga at 2.50 Å", "from_the_defect_Å": 4.75, "in_the_perfect_film": "O at 1.80, 1.81, 1.84 and 1.85 Å; nearest metal Ga at 2.96 Å", "moved_from_there_Å": 0.41, "s_electrons_gained_in_r²SCAN": 0.17, "in_the_perfect_film_in_r²SCAN": {"C_Q_MHz": -12.2, "η": 0.59}, "C_Q_MHz": {"r²SCAN": -32.9, "LAK": -34.6, "HSE06": -34.3}, "η": {"r²SCAN": 0.4, "LAK": 0.39, "HSE06": 0.41}}], "other_atoms_within_4_Å": {"columns": "the atom (and its neighbours), its distance from the defect in Å, C_Q in MHz in the perfect film in r²SCAN, the same here in r²SCAN, LAK and HSE06, and η here in r²SCAN", "rows": ["O 85 (Ga3) 2.08 6.32 5.41 5.08 5.60 0.44", "Ga 8 (4 O) 2.40 33.8 21.2 21.2 21.9 0.59", "Ga 44 (5 O) 2.42 -17.2 -25.0 -25.1 -26.0 0.57", "Ga 2 (4 O) 2.88 7.5 13.8 13.8 14.3 0.59", "O 93 (Ga3) 2.89 3.84 4.43 4.12 4.57 0.63", "O 112 (Ga3) 3.00 5.64 4.39 3.98 4.56 0.27", "O 79 (Ga3) 3.03 5.96 6.11 5.72 6.29 0.48", "O 128 (Ga3) 3.05 5.63 5.59 5.18 5.82 0.10", "O 105 (Ga3) 3.15 5.39 5.71 5.31 5.92 0.50", "O 150 (Ga2, was Ga3) 3.16 4.78 -5.20 -4.97 -5.37 0.91", "O 81 (Ga3) 3.19 4.31 4.30 4.02 4.43 0.09", "Ga 6 (4 O) 3.31 9.1 9.6 9.7 9.8 0.54", "Ga 40 (5 O) 3.42 15.6 17.5 17.6 18.1 0.92", "O 129 (Ga3) 3.43 5.36 5.51 5.15 5.70 0.46", "O 178 (Ga3) 3.44 6.76 5.58 5.25 5.77 0.63", "Ga 24 (4 O) 3.50 -13.8 -14.1 -14.0 -14.5 0.60", "Ga 47 (4 O, was 5 O) 3.56 9.1 7.1 7.0 7.3 0.51", "O 171 (Ga3) 3.62 5.59 5.63 5.26 5.78 0.54", "O 167 (Ga3) 3.70 5.88 5.96 5.60 6.11 0.50", "Ga 4 (4 O) 3.72 32.6 25.7 26.6 26.5 0.11", "Ga 20 (4 O) 3.73 13.4 -8.1 -8.2 -8.4 0.55", "Ga 16 (5 O) 3.82 -19.7 -24.5 -24.7 -25.4 0.76", "O 97 (Ga2, was Ga3) 3.84 5.82 5.16 4.72 5.35 0.60"]}, "run_times": ["r²SCAN ground state, with core levels and field gradients, in VASP, 2 runs (180 to 181 atoms): 647 to 842 s each on 16 vCPUs (AMD EPYC, Intel Xeon).", "LAK ground state, with core levels and field gradients, in VASP (181 atoms): 740 s on 16 vCPUs (Intel Xeon).", "HSE06 ground state, with core levels and field gradients, in VASP (181 atoms): 3,899 s on 16 vCPUs (AMD EPYC)."]}